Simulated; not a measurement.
{"material": "Al2La", "space_group": "Fd-3m (227)", "method": "Plane-wave PAW DFT in our DFT code, on a perfect, fully ordered crystal, which may really be disordered, or stable only at another pressure or temperature. The main method, r²SCAN, relaxed it at 0 K within its space group, and searched its primitive cell for a lower electronic or magnetic state. Its Fermi surface is in r²SCAN, PBEsol, LAK (the meta-GGA of Lebeda, Aschebrock and Kümmel), HSE06 and r²SCAN with spin–orbit coupling, all from that structure and any moments, with no further search. Spin–orbit coupling is left out unless it's named. The interpolated bands were cut into sheets at a row of energies, for a thermal mean at 295 K, and Chambers's formula was summed over the electrons' semiclassical orbits on them, without magnetic breakdown. Except in any section on phonons, the scattering isn't calculated. Every state is assumed to have either the same mean free path λ or the same relaxation time, whose size then cancels from the weak-field Hall coefficient. In r²SCAN, PBEsol, LAK, HSE06 and r²SCAN with spin–orbit coupling the sheets are the program's coarser ones, since the run with the usual ones failed. The Hall tensors for assumed scattering in r²SCAN, PBEsol, LAK, HSE06 and r²SCAN with spin–orbit coupling, at 295 K, and any bands' parts of them, come instead from further runs, in which our own code summed the weak-field limit of Chambers's formula over the sheets' triangles, with no orbits. Those sheets were cut at the usual accuracy, though in PBEsol, HSE06 and r²SCAN with spin–orbit coupling without the program's optional refinement.", "definitions": "The Hall tensor R is that of E = (R B) × J, and is negative for electrons. Its mean is a third of its trace. The Hall density is 1/|eR|, from that mean, and counts the carriers only for a single round pocket. ρλ is the resistivity times an equal path, and its mean is that of the mean conductivity. The Hall mobility is the size of the mean R over the mean resistivity, so in an anisotropic metal it mixes directions. It's left out where the anisotropy is extreme, or puts it above the mobility for every choice of axes. The ballistic conductance is per area of the named plane. x lies along a, y in the plane of a and b, and z at right angles to both.", "tests": "Our tests, as shares of a Hall tensor's largest component (or of 0.5e-10 m³/C, if that is more), for assumed scattering: in the main method, finer meshes and sheets moved about 4,000 metals' tensors at 0 K by a median 0.3%, about one in 100 by over 10%, and the worst by 56%. Our own sum over the triangles stands in for the orbits where the usual sheets failed, where ρλ differs over tenfold between directions, or where the tensors at 0 and 295 K lie very far apart. In PBEsol, VASP with BoltzTraP2 repeated 131 cells of up to 8 atoms within a median 2.5% for equal paths and 5% for equal times, though a tenth were over about 20% off, and the worst 73%. The finer settings moved the mean transverse magnetoresistance at 100 T nm by a median 0.3% of itself and up to 20%, where it's over 0.001%. HSE06's k-mesh is twice as coarse as the others', and neither it nor the phonons' meshes were tested.", "lab_check": "Our Hall coefficients missed their lab check, which was fixed beforehand for equal paths. In 15 nonmagnetic compounds at room temperature, two of them silicides and none an aluminide, the main method's differed from the measured ones by a median 59%, with one sign wrong, and 5 of 14 elements' signs were wrong too. For equal times the compounds' differed by 57%, with no sign wrong. With the phonons' own scattering they differed by 39%, with no sign wrong, in the 14 that gave a value. Most of the measurements are of films or were read off figures, and three doubtful ones were left out. Other studies of three of our worst misses, which we looked for only afterwards, differ from those used by up to tenfold and lie nearer to ours, so these figures may overstate our errors up to twofold.", "series": ["The Al–La system: Hall coefficients", "Crystals in Fd-3m with 4 Al and 2 X in the primitive cell: Hall coefficients", "Crystals in Fd-3m with 2 La and 4 X in the primitive cell: Hall coefficients"], "doubts": ["Some of these results are doubtful; see the notes after them."], "with_the_phonons'_scattering": "Its phonons weren't calculated, so its stability is unchecked too.", "Hall_coefficient_at_295_K_for_assumed_scattering_1e-10_m3_C": {"r²SCAN": {"equal_mean_free_paths": 3.92, "equal_relaxation_times": 3.27}, "PBEsol": {"equal_mean_free_paths": 1.88, "equal_relaxation_times": 2.17}, "LAK": {"equal_mean_free_paths": 5.04, "equal_relaxation_times": 4.0}, "HSE06": {"equal_mean_free_paths": 3.89, "equal_relaxation_times": 3.5}, "r²SCAN with spin–orbit coupling": {"equal_mean_free_paths": 3.68, "equal_relaxation_times": 2.74}}, "its_mean_for_equal_paths": {"sign": "All 5 methods with a value have it positive, though they share that assumption.", "range_across_methods_1e-10_m3_C": 3.16, "as_percent_of_their_mean_size": 86.0}, "from_that_mean": {"r²SCAN": {"sign": "as of holes", "Hall_density_1e22_per_cm3": 1.59, "Hall_density_per_atom": 0.357, "Hall_mobility_for_each_nm_of_path_cm2_V_s": 2.37}, "PBEsol": {"sign": "as of holes", "Hall_density_1e22_per_cm3": 3.31, "Hall_density_per_atom": 0.743, "Hall_mobility_for_each_nm_of_path_cm2_V_s": 1.19}, "LAK": {"sign": "as of holes", "Hall_density_1e22_per_cm3": 1.24, "Hall_density_per_atom": 0.278, "Hall_mobility_for_each_nm_of_path_cm2_V_s": 3.0}, "HSE06": {"sign": "as of holes", "Hall_density_1e22_per_cm3": 1.6, "Hall_density_per_atom": 0.359, "Hall_mobility_for_each_nm_of_path_cm2_V_s": 2.43}, "r²SCAN with spin–orbit coupling": {"sign": "as of holes", "Hall_density_1e22_per_cm3": 1.7, "Hall_density_per_atom": 0.381, "Hall_mobility_for_each_nm_of_path_cm2_V_s": 2.21}}, "by_band_in_r²SCAN_for_equal_paths": {"about": "The bands near the Fermi level, upwards in energy, but for those with next to no part. Two that a screw axis sticks together on a face of the zone count as one.", "bands": [{"percent_of_the_conductivity": 1.2, "part_of_the_mean_Hall_coefficient_1e-10_m3_C": 0.759}, {"percent_of_the_conductivity": 66.6, "part_of_the_mean_Hall_coefficient_1e-10_m3_C": 5.44}, {"percent_of_the_conductivity": 32.2, "part_of_the_mean_Hall_coefficient_1e-10_m3_C": -2.2}, {"percent_of_the_conductivity": 0.0, "part_of_the_mean_Hall_coefficient_1e-10_m3_C": -0.074}]}, "magnetoresistance": {"about": "The rise of the resistivity in a field, in % and to no finer than 0.001, for equal paths. It depends only on the field times the path. A mean is over fields and currents along x, y and z. These values have no lab check.", "transverse_mean": {"r²SCAN": {"100 T nm": 1.8, "1000 T nm": 40.0}, "PBEsol": {"100 T nm": 1.8, "1000 T nm": 36.0}, "LAK": {"100 T nm": 1.8, "1000 T nm": 43.0}, "HSE06": {"100 T nm": 1.8, "1000 T nm": 43.0}, "r²SCAN with spin–orbit coupling": {"100 T nm": 1.7, "1000 T nm": 39.0}}, "longitudinal_mean": {"r²SCAN": {"100 T nm": 0.62, "1000 T nm": 14.0}, "PBEsol": {"100 T nm": 0.59, "1000 T nm": 13.0}, "LAK": {"100 T nm": 0.6, "1000 T nm": 14.0}, "HSE06": {"100 T nm": 0.65, "1000 T nm": 13.0}, "r²SCAN with spin–orbit coupling": {"100 T nm": 0.58, "1000 T nm": 14.0}}}, "Fermi_surface": {"r²SCAN": {"rho_lambda_1e-16_ohm_m2": 16.5, "mean_speed_1e5_m_s": 4.75, "ballistic_conductance_1e15_S_m2": {"(001)": 0.455, "(110)": 0.449, "(111)": 0.455}}, "PBEsol": {"rho_lambda_1e-16_ohm_m2": 15.8, "mean_speed_1e5_m_s": 4.31, "ballistic_conductance_1e15_S_m2": {"(001)": 0.476, "(110)": 0.466, "(111)": 0.476}}, "LAK": {"rho_lambda_1e-16_ohm_m2": 16.8, "mean_speed_1e5_m_s": 4.84, "ballistic_conductance_1e15_S_m2": {"(001)": 0.447, "(110)": 0.442, "(111)": 0.447}}, "HSE06": {"rho_lambda_1e-16_ohm_m2": 16.0, "mean_speed_1e5_m_s": 4.92, "ballistic_conductance_1e15_S_m2": {"(001)": 0.468, "(110)": 0.461, "(111)": 0.469}}, "r²SCAN with spin–orbit coupling": {"rho_lambda_1e-16_ohm_m2": 16.6, "mean_speed_1e5_m_s": 4.71, "ballistic_conductance_1e15_S_m2": {"(001)": 0.452, "(110)": 0.445, "(111)": 0.452}}}, "at_0_K": {"Hall_coefficient_1e-10_m3_C": {"r²SCAN": {"equal_mean_free_paths": 5.07, "equal_relaxation_times": 4.38}}, "largest_change_of_a_component_with_finer_meshes_and_sheets_in_r²SCAN": {"equal_mean_free_paths": {"1e-10_m3_C": 0.011, "percent_of_the_largest_component": 0.2}, "equal_relaxation_times": {"1e-10_m3_C": 0.009, "percent_of_the_largest_component": 0.2}}}, "copper_calculated_likewise": {"Hall_coefficient_at_295_K_1e-10_m3_C": {"with_the_phonons'_scattering": {"r²SCAN": -0.399, "PBEsol": -0.389, "RPBE": -0.477}, "equal_mean_free_paths": {"r²SCAN": -0.357, "PBEsol": -0.358, "LAK": -0.35, "HSE06": -0.375}, "equal_relaxation_times": {"r²SCAN": -0.452, "PBEsol": -0.453, "LAK": -0.444, "HSE06": -0.472}}, "transverse_magnetoresistance_at_100_T_nm_percent": {"r²SCAN": 0.027, "PBEsol": 0.027, "LAK": 0.027, "HSE06": 0.028}}, "structure_in_r²SCAN": {"conventional_cell": {"lengths_A": [8.1341, 8.1341, 8.1341], "angles_deg": [90.0, 90.0, 90.0]}, "primitive_vectors_A": [[0.0, 4.0671, 4.0671], [4.0671, 0.0, 4.0671], [4.0671, 4.0671, 0.0]], "fractional_sites": [["La", 0.5, 0.5, 0.5], ["La", 0.75, 0.75, 0.75], ["Al", 0.125, 0.125, 0.125], ["Al", 0.625, 0.125, 0.125], ["Al", 0.125, 0.625, 0.125], ["Al", 0.125, 0.125, 0.625]]}, "notes_on_the_results": {"doubts": ["In HSE06 the program warned of a possible lower state, with a gap or unpaired spins, though true metals can get that warning too. None was searched for."]}, "run_times": ["r²SCAN relaxation of the crystal, with a search for lower electronic states, in our DFT code (6 atoms): 32 s on 16 vCPUs (AMD EPYC).", "r²SCAN Fermi sheets at 295 K, with their orbits in a magnetic field, in our DFT code, in which at least one calculation stopped for want of memory: 22 s on 16 vCPUs (AMD EPYC 9R45).", "r²SCAN Fermi sheets at 295 K, with their orbits in a magnetic field, in our DFT code (6 atoms): 70 s on 16 vCPUs (Intel Xeon).", "r²SCAN Fermi sheets at 0 K, with their orbits in a magnetic field, in our DFT code, 2 runs (6 atoms): 19 to 23 s each on 16 vCPUs (AMD EPYC, Intel Xeon).", "PBEsol Fermi sheets at 295 K, with their orbits in a magnetic field, in our DFT code, in which at least one calculation stopped for want of memory: 18 s on 16 vCPUs (AMD EPYC).", "PBEsol Fermi sheets at 295 K, with their orbits in a magnetic field, in our DFT code (6 atoms): 34 s on 16 vCPUs (Intel Xeon).", "LAK Fermi sheets at 295 K, with their orbits in a magnetic field, in our DFT code, in which at least one calculation stopped for want of memory: 116 s on 16 vCPUs (Intel Xeon).", "LAK Fermi sheets at 295 K, with their orbits in a magnetic field, in our DFT code (6 atoms): 32 s on 16 vCPUs (Intel Xeon).", "HSE06 Fermi sheets at 295 K, with their orbits in a magnetic field, in our DFT code, in which at least one calculation stopped for want of memory: 61 s on 16 vCPUs (Intel Xeon).", "HSE06 Fermi sheets at 295 K, with their orbits in a magnetic field, in our DFT code (6 atoms): 30 s on 16 vCPUs (Intel Xeon).", "r²SCAN with spin–orbit coupling Fermi sheets at 295 K, with their orbits in a magnetic field, in our DFT code, in which at least one calculation stopped for want of memory: 59 s on 16 vCPUs (Intel Xeon).", "r²SCAN with spin–orbit coupling Fermi sheets at 295 K, with their orbits in a magnetic field, in our DFT code (6 atoms): 35 s on 16 vCPUs (Intel Xeon).", "r²SCAN Fermi sheets at 295 K, for the sum over their triangles, in our DFT code (6 atoms): 91 s on 16 vCPUs (AMD EPYC).", "PBEsol Fermi sheets at 295 K, for the sum over their triangles, in our DFT code (6 atoms): 38 s on 16 vCPUs (AMD EPYC).", "LAK Fermi sheets at 295 K, for the sum over their triangles, in our DFT code, 2 runs (6 atoms): 61 to 159 s each on 16 vCPUs (AMD EPYC).", "HSE06 Fermi sheets at 295 K, for the sum over their triangles, in our DFT code (6 atoms): 50 s on 16 vCPUs (Intel Xeon).", "r²SCAN with spin–orbit coupling Fermi sheets at 295 K, for the sum over their triangles, in our DFT code (6 atoms): 33 s on 16 vCPUs (AMD EPYC)."]}